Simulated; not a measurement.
{"formula": "ScNiRh4Ga2", "space_group": "P4/mmm", "property": "altermagnetism and spin splitting", "method": {"name": "r²SCAN", "program": "dft", "known_error": "Its classing of a given order agreed with a second analysis for all 137 antiferromagnets in our tests, so it is as sure as the calculated order and structure."}, "notes": ["The remaining notes are on the crystal's structure and ground state.", "r²SCAN can give a metal moments that are too large, or that the real one lacks, and can choose the wrong order."], "structure": {"cell": {"a": 4.268, "c": 6.082}, "sites": [["Sc", "1a", 0, 0, 0], ["Ni", "1d", 0.5, 0.5, 0.5], ["Rh", "4i", 0, 0.5, 0.2639], ["Ga", "1b", 0, 0, 0.5], ["Ga", "1c", 0.5, 0.5, 0]], "relaxed_in": "r²SCAN", "starting_structure": "a calculated one from the Open Quantum Materials Database"}, "values": {"is_altermagnet": false, "largest_spin_moment_within_a_sphere_μB": 1.1}, "ground_state": {"method": "r²SCAN", "program": "dft", "energy_above_hull_meV_per_atom": 0, "magnetic_order": "antiferromagnetic"}, "notes_on_the_results": {"notes": ["In the calculated order, spins are parallel out to 6.04 Å, and opposed in all of the Ni–Ni pairs at 6.08 Å and in all at 7.43 Å. The real crystal's pattern can be another.", "It isn't an altermagnet, since a translation takes one spin's atoms to the other's, which makes the two spins' bands the same at every k-point. None of the orders that were searched is one."]}}